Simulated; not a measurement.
{"formula": "Zr4Bi3", "space_group": "I-43d", "property": "optical response and colour of a metal", "method": {"name": "r²SCAN", "program": "dft", "known_error": "In our tests on 21 metals, its reflectance near 633 nm missed the measured one by 4 percentage points in the median, but by 19 to 28 in copper, TiN and AuAl₂, and in an earlier test by 38 in VN."}, "notes": ["The spectrum is that of independent particles, without local fields or spin–orbit coupling. The free electrons' damping isn't calculated, but taken as 0.1 eV. The transitions between bands are smeared by 0.1 eV, and their lifetimes, which would smooth peaks and dips, are left out.", "A reflectance is a flat surface's at normal incidence, and the colour is that of its mirror reflection in daylight. They and ε are means over polarisations. The film is free-standing and has that mean ε, and the sunlight is AM1.5G. The sphere is far smaller than the wavelength, and a value for a range is a mean over photon energy. The dip is the lowest clear local minimum from 390 to 750 nm, and its place is only rough.", "The lowest plasmon is taken as the first energy at which ε₁ rises through zero with an ε₂ under 2, or under 5 if that zero is sharp. The strongest peak of energy loss can lie far higher. Over 8 eV ε₁ often grazes zero, so the plasmon can be many eV wide, and another zero could have counted. Its energy hasn't been tested against measurement."], "structure": {"cell": {"a": 8.825}, "sites": [["Zr", "16c", 0.0801, 0.0801, 0.0801], ["Bi", "12a", 0.375, 0, 0.25]], "relaxed_in": "r²SCAN", "starting_structure": "a calculated one, made by putting other elements into a structure from the Materials Project or the Crystallography Open Database and relaxing it with the learned potential PET-OMat"}, "values": {"unscreened_plasma_energy_of_free_electrons_eV": 2.32, "lowest_plasmon_eV": 16.6, "interband_onset_eV": null, "reflectance_percent": {"450 nm": 41, "550 nm": 44, "633 nm": 47, "650 nm": 48}, "permittivity_at_633_nm": {"ε1": 2.4, "ε2": 16}, "dip_in_reflectance": {"wavelength_nm": 420, "reflectance_percent": 40}, "interband_ε2": {"0.5 eV": 71, "0.75 eV": 44, "1 eV": 27, "1.25 eV": 21, "1.5 eV": 18, "2 eV": 15, "3 eV": 12, "5 eV": 12}, "colour_CIELAB": {"L*": 72, "a*": 1, "b*": 4, "C*": 4}, "sunlight_absorbed_by_an_opaque_piece_percent": 49, "daylight_through_a_10_nm_film_percent": 31, "absorption_of_a_small_sphere_in_water_um2_per_um3": {"400 to 700 nm": 15, "700 to 1350 nm": 6.6}, "mean_interband_ε2_from_800_to_2500_nm": 33}, "ground_state": {"method": "r²SCAN", "program": "dft", "energy_above_hull_meV_per_atom": 46, "magnetic_order": "none"}, "notes_on_the_results": {"notes": ["The mean ε₁ first rises through zero at 1.35 eV, but with an ε₂ of 18 that is too damped to count as a plasmon. The lowest zero that is sharp, or has little loss, is the plasmon at 16.60 eV.", "Up to 8 eV, the mean ε₂ of the transitions between bands has a local peak of 15 at 4.2 eV. It is already over 1 at 0.3 eV, the lowest energy that is looked at, so no onset is given. A clear window, in which it stays under 1 just above the plasmon, is looked for only where the plasmon lies under 5 eV.", "The absorption of a small sphere of it in water has no strong, clear peak between 0.5 and 5 eV, but rises to 44 μm² per μm³ by 5 eV. The sphere's plasmon needs ε₁ near −3.5 and a small ε₂."]}, "run_times": {"this_property": ["r²SCAN single point with independent-particle optics (14 atoms, 6×6×6 k-mesh, 230 bands, k·p interpolation between the k-points): 79 s on 4 vCPUs (AMD EPYC)."]}}